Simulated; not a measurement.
{"formula": "La4IrS3", "space_group": "Cmmm", "property": "optical response and colour of a metal", "method": {"name": "r²SCAN+rVV10", "program": "dft", "known_error": "In our tests on 21 metals, its reflectance near 633 nm missed the measured one by 4 percentage points in the median, but by 19 to 28 in copper, TiN and AuAl₂, and in an earlier test by 38 in VN."}, "notes": ["The spectrum is that of independent particles, without local fields or spin–orbit coupling. The free electrons' damping isn't calculated, but taken as 0.1 eV. The transitions between bands are smeared by 0.1 eV, and their lifetimes, which would smooth peaks and dips, are left out.", "A reflectance is a flat surface's at normal incidence, and the colour is that of its mirror reflection in daylight. They and ε are means over polarisations. The film is free-standing and has that mean ε, and the sunlight is AM1.5G. The sphere is far smaller than the wavelength, and a value for a range is a mean over photon energy. The dip is the lowest clear local minimum from 390 to 750 nm, and its place is only rough.", "r²SCAN+rVV10 misplaces the f levels of La, so the transitions from or to them are unreliable.", "The lowest plasmon is taken as the first energy at which ε₁ rises through zero with an ε₂ under 2, or under 5 if that zero is sharp. The strongest peak of energy loss can lie far higher. Over 8 eV ε₁ often grazes zero, so the plasmon can be many eV wide, and another zero could have counted. Its energy hasn't been tested against measurement."], "structure": {"cell": {"a": 8.397, "b": 12.011, "c": 4.12}, "sites": [["La", "4g", 0.2664, 0, 0], ["La", "4j", 0, 0.2485, 0.5], ["Ir", "2c", 0.5, 0, 0.5], ["S", "2d", 0, 0, 0.5], ["S", "4e", 0.25, 0.25, 0]], "relaxed_in": "r²SCAN+rVV10", "starting_structure": "a calculated one from the Alexandria database"}, "values": {"unscreened_plasma_energy_of_free_electrons_eV": 2.73, "least_unscreened_plasma_energy_over_polarisations_eV": 2.18, "polarisation_of_plasmon_and_onset": "along c", "lowest_plasmon_eV": 11.92, "interband_onset_eV": null, "reflectance_percent": {"450 nm": 33, "550 nm": 22, "633 nm": 24, "650 nm": 26}, "permittivity_at_633_nm": {"ε1": 2.6, "ε2": 4.5}, "dip_in_reflectance": {"wavelength_nm": 580, "reflectance_percent": 18}, "interband_ε2": {"0.5 eV": 33, "0.75 eV": 21, "1 eV": 11, "1.25 eV": 7.1, "1.5 eV": 5.4, "2 eV": 3.8, "3 eV": 8.1, "5 eV": 6.6}, "colour_CIELAB": {"L*": 55, "a*": 2, "b*": -15, "C*": 15}, "sunlight_absorbed_by_an_opaque_piece_percent": 62, "daylight_through_a_10_nm_film_percent": 66, "width_of_hyperbolic_range_eV": 0.0, "absorption_of_a_small_sphere_in_water_um2_per_um3": {"400 to 700 nm": 12, "700 to 1350 nm": 14}, "mean_interband_ε2_from_800_to_2500_nm": 14}, "ground_state": {"method": "r²SCAN+rVV10", "program": "dft", "energy_above_hull_meV_per_atom": 32, "magnetic_order": "none"}, "notes_on_the_results": {"notes": ["The free electrons' plasma energy is 2.73 eV (2.5 along a, 2.2 along b and 3.4 along c). The plasmon is given for light polarised along c, where the crystal conducts best. That polarisation's ε₁ first rises through zero at 1.55 eV, but with an ε₂ of 4.4 that is too damped to count as a plasmon. With such a loss a zero counts only if its width is under a fifth of its energy, and this one's width is 0.74 eV. The lowest zero that is sharp, or has little loss, is the plasmon at 11.92 eV.", "Up to 8 eV, the mean ε₂ of the transitions between bands has local peaks of 8.6 at 3.3 eV, 8.3 at 4.7 eV and 9.7 at 5.9 eV. For light polarised along c, the ε₂ of the transitions between bands is already over 1 at 0.3 eV, the lowest energy that is looked at, so no onset is given. A clear window, in which it stays under 1 just above the plasmon, is looked for only where the plasmon lies under 5 eV.", "At 633 nm, by axis, ε is 0.81 + 4.2i along a, 2.3 + 6.6i along b and 4.6 + 2.6i along c. Depending on the polarisation, it reflects 24% along a, 30% along b and 17% along c, a contrast of 13 points.", "Between 0.5 and 5 eV, a small sphere of it in water absorbs with its most prominent peak at 1.32 eV, where its cross-section for each volume is 22 μm² per μm³ and ε is −2.4 + 4.2i for the polarisation that absorbs most. By 5 eV that cross-section has risen further, to 45. The sphere's plasmon needs ε₁ near −3.5 and a small ε₂.", "From 6.04 eV to 7.26 eV, ε₁ is negative for one polarisation and positive for another, and that is the widest of several such stretches. But to count as hyperbolic it has to be larger in size than ε₂ in both, and no such range is 0.05 eV wide. Within that stretch it comes nearest at 6.96 eV, where ε is −0.95 + 6.8i along a, 1.3 + 6.5i along b and −1.3 + 6.3i along c."]}, "run_times": {"this_property": ["r²SCAN+rVV10 single point with independent-particle optics (8 atoms, 324 k-points, 152 bands, k·p interpolation between the k-points): 2.3 min on 4 vCPUs (Intel Xeon)."]}}